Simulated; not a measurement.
{"formula": "LaPt2O4", "space_group": "I4_1/a", "property": "optical response and colour of a metal", "method": {"name": "r²SCAN", "program": "dft", "known_error": "In our tests on 21 metals, its reflectance near 633 nm missed the measured one by 4 percentage points in the median, but by 19 to 28 in copper, TiN and AuAl₂, and in an earlier test by 38 in VN."}, "notes": ["The spectrum is that of independent particles, without local fields or spin–orbit coupling. The free electrons' damping isn't calculated, but taken as 0.1 eV. The transitions between bands are smeared by 0.1 eV, and their lifetimes, which would smooth peaks and dips, are left out.", "A reflectance is a flat surface's at normal incidence, and the colour is that of its mirror reflection in daylight. They and ε are means over polarisations. The film is free-standing and has that mean ε, and the sunlight is AM1.5G. The sphere is far smaller than the wavelength, and a value for a range is a mean over photon energy. The dip is the lowest clear local minimum from 390 to 750 nm, and its place is only rough.", "r²SCAN misplaces the f levels of La, so the transitions from or to them are unreliable.", "The lowest plasmon is taken as the first energy at which ε₁ rises through zero with an ε₂ under 2, or under 5 if that zero is sharp. The strongest peak of energy loss can lie far higher."], "structure": {"origin_choice": 2, "cell": {"a": 5.948, "c": 10.41}, "sites": [["La", "4a", 0, 0.25, 0.125], ["Pt", "8d", 0, 0, 0.5], ["O", "16f", 0.153, 0.0444, 0.3281]], "relaxed_in": "r²SCAN", "starting_structure": "a guess, made by putting other elements into another crystal's structure, and relaxing or resizing it with learned potentials"}, "values": {"unscreened_plasma_energy_of_free_electrons_eV": 2.79, "least_unscreened_plasma_energy_over_polarisations_eV": 0.6, "polarisation_of_plasmon_and_onset": "across c", "lowest_plasmon_eV": 1.83, "interband_onset_eV": null, "width_of_clear_window_above_plasmon_eV": 0.0, "reflectance_percent": {"450 nm": 18, "550 nm": 10, "633 nm": 11, "650 nm": 13}, "permittivity_at_633_nm": {"ε1": 2.4, "ε2": 1.1}, "dip_in_reflectance": {"wavelength_nm": 590, "reflectance_percent": 9}, "interband_ε2": {"0.5 eV": 24, "0.75 eV": 7.7, "1 eV": 3.4, "1.25 eV": 2.0, "1.5 eV": 1.8, "2 eV": 0.9, "3 eV": 1.1, "5 eV": 2.8}, "colour_CIELAB": {"L*": 39, "a*": 4, "b*": -16, "C*": 17}, "sunlight_absorbed_by_an_opaque_piece_percent": 63, "daylight_through_a_10_nm_film_percent": 91, "width_of_hyperbolic_range_eV": 0.8, "absorption_of_a_small_sphere_in_water_um2_per_um3": {"400 to 700 nm": 4.8, "700 to 1350 nm": 23}, "mean_interband_ε2_from_800_to_2500_nm": 6.2}, "ground_state": {"method": "r²SCAN", "program": "dft", "energy_above_hull_meV_per_atom": 0, "magnetic_order": "none"}, "notes_on_the_results": {"notes": ["The free electrons' plasma energy is 2.79 eV (3.4 across c and 0.6 along c). The plasmon is given for light polarised across c, where the crystal conducts best. With the transitions between bands, the lowest plasmon lies at 1.83 eV, where that polarisation's ε₁ rises through zero and ε₂, with the free electrons' part, is 1.4. By axis, the lowest plasmons are: 1.83 eV across c and none under 8 eV (a zero at 7.38 eV is too damped) along c.", "Up to 8 eV, the mean ε₂ of the transitions between bands has local peaks of 7.6 at 4.0 eV and 7.1 at 6.6 eV. For light polarised across c, the ε₂ of the transitions between bands is already over 1 at 0.3 eV, the lowest energy that is looked at, so no onset is given. But it falls under 1 higher up. Counting only energies below 5 eV, it stays there longest from 1.96 eV, and that stretch ends at 2.98 eV. It is over 1 at the plasmon, so no clear window, in which it would stay under 1, opens there.", "At 633 nm, by axis, ε is 0.73 + 1.2i across c and 5.9 + 0.95i along c. Depending on the polarisation, it reflects 7% across c and 18% along c, a contrast of 10 points by the unrounded values.", "Between 0.5 and 5 eV, a small sphere of it in water absorbs with its most prominent peak at 1.46 eV, where its cross-section for each volume is 64 μm² per μm³ and ε is −3.4 + 1.7i for the polarisation that absorbs most. The sphere's plasmon needs ε₁ near −3.5 and a small ε₂.", "From 0.81 eV to 1.61 eV the crystal is hyperbolic: ε₁ is negative for one polarisation and positive for another, and in both larger in size than ε₂. The loss matters least at 0.92 eV, where ε is −19 + 5.6i across c and 6.1 + 2.8i along c. Its lower end is set by the positive ε₁, and just beyond it ε is 3.7 + 3.9i along c. Its upper end is set by the negative ε₁, and just beyond it ε is −1.5 + 1.6i across c. The next widest such range is from 0.30 to 0.54 eV."]}, "run_times": {"this_property": ["r²SCAN single point with independent-particle optics (14 atoms, 300 k-points, 150-point k-mesh for the optics, 174 bands, k·p interpolation between the k-points): 59 s on 4 vCPUs (AMD EPYC)."]}}